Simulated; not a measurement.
{"formula": "Ce3GaBr3", "space_group": "Pm-3m", "property": "a calculation that gave no result", "of": {"calculation": "the spins' linear response", "settings": {"transition": "Néel", "functional": "r2SCAN"}}, "method": {"name": "the spins' linear response, for the crystal as relaxed in r²SCAN+rVV10", "program": "dft"}, "notes": ["The remaining notes are on the crystal's structure and ground state.", "r²SCAN leaves the 4f electron of trivalent Ce at the Fermi level, which can make an insulator a metal. A partly filled 4f shell has several states in r²SCAN, and a calculation can end in one that is up to 0.1 eV per atom above the lowest.", "Without a U, r²SCAN+rVV10 can turn an insulating oxide or halide with moments into a metal.", "r²SCAN+rVV10 can give a metal moments that are too large, or that the real one lacks, and can choose the wrong order."], "caution": "The crystal's structure or ground state is in some doubt; see the notes after the results.", "structure": {"cell": {"a": 6.044}, "sites": [["Ce", "3c", 0, 0.5, 0.5], ["Ga", "1b", 0.5, 0.5, 0.5], ["Br", "3d", 0.5, 0, 0]], "relaxed_in": "r²SCAN+rVV10", "starting_structure": "a measured one from the Crystallography Open Database"}, "ground_state": {"method": "r²SCAN+rVV10", "program": "dft", "energy_above_hull_meV_per_atom": 0, "magnetic_order": "antiferromagnetic", "kind_of_order_is_decided_in_this_method": false}, "notes_on_the_results": {"notes": ["The calculation in r²SCAN gave no ordering temperature. In this calculation the order doesn't hold, since some of its spins turn over or die, so there are no values.", "The remaining notes are on the crystal's structure and ground state.", "One compound that might be among its lowest competing phases, Ce₁₀Ga₅Br₄ (from the Materials Project, space group I4/mcm, with 38 atoms in its primitive cell), went uncalculated, so the energy above the hull may be too low.", "The magnetic order is undecided, since the lowest states are too close to rank with confidence."]}, "run_times": {"this_calculation": ["r²SCAN single point (14 atoms, 4×4×4 k-mesh, spin-polarised, light settings): 16 min on 16 vCPUs (AMD EPYC)."]}}